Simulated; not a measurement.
{"formula": "Pa2O4F", "space_group": "R-3m", "property": "band gap", "method": {"name": "HSE06, without phonons or spin–orbit coupling", "program": "dft", "known_error": "In our tests HSE06 and r²SCAN disagreed on which magnets are half-metals, as on Co₂MnSi and Co₂FeSi, and we have no test of one spin's gap against measurement."}, "notes": ["HSE06 exaggerates a metal's splitting of the spins, and can make a half-metal of one that really has no such gap, or no moments.", "The calculation keeps the crystal's symmetry, so it could miss a gap that needs orbitals or charges to order, or atoms to pair.", "The remaining notes are on the crystal's structure and ground state.", "Few compounds of Pa have been made, so a missing competing phase is likelier than usual.", "A partly filled 5f shell has several states in r²SCAN, and a calculation can end in one that is up to 0.1 eV per atom above the lowest, with another gap and another ranking of the magnetic orders.", "r²SCAN can give a metal moments that are too large, or that the real one lacks, and can choose the wrong order."], "caution": "The crystal's structure or ground state is in some doubt; see the notes after the results.", "structure": {"cell": {"a": 3.822, "c": 23.383}, "sites": [["Pa", "6c", 0, 0, 0.0983], ["O", "6c", 0, 0, 0.1988], ["O", "6c", 0, 0, 0.4082], ["F", "3a", 0, 0, 0]], "relaxed_in": "r²SCAN", "starting_structure": "a calculated one from the Alexandria database"}, "values": {"band_gap_eV": 0.0, "gap_of_one_spin_eV": 5.55, "sizes_of_the_largest_moments_within_atomic_spheres_μB": {"Pa": 0.41}}, "ground_state": {"method": "r²SCAN", "program": "dft", "energy_above_hull_meV_per_atom": 0, "band_gap_eV": 0.0, "band_gap_with_spin_orbit_eV": 0.0, "magnetic_order": "ferromagnetic", "kind_of_order_is_decided_in_this_method": false}, "notes_on_the_results": {"notes": ["It is a half-metal in HSE06: the minority spin has a gap of 5.55 eV, with the Fermi level about 4.5 eV above the gap's lower edge.", "In r²SCAN it is a half-metal too.", "The remaining notes are on the crystal's structure and ground state.", "The ground state's moments on protactinium are the spins alone, without the orbital moments that spin–orbit coupling brings. The real moments on protactinium, and their order, may be quite different, or they may vanish.", "The magnetic order is undecided, since the lowest states are too close to rank with confidence.", "A distortion to a lower symmetry strains the crystal by up to 1.1% and shifts atoms by up to 0.02 Å, which is averaged out in the structure that is given.", "r²SCAN puts the filled 5f levels of protactinium too high and the empty ones too low, which can close a gap, and then makes its magnetic order unreliable. Such salts are usually insulators, so the real crystal may well have a gap.", "Spin–orbit coupling takes the ground state's density of states at the Fermi level from 0.39 to 0.67 per eV per atom. So large a change may come from a sharp peak, and is then unreliable."]}, "run_times": {"this_property": ["HSE06 single point with band energies, 2 runs (7 atoms, 144 k-points, bands at 8 k-points, spin-polarised): 4.6 to 7.3 min each on 16 vCPUs (AMD EPYC).", "PBEsol+U single point, 3 runs (7 atoms, 30 k-points, spin-polarised): 7 to 9 s each on 4 vCPUs (AMD EPYC), summing to 25 s.", "PBEsol+U search for the lowest filling of the orbitals (7 atoms, 30 k-points, spin-polarised, light settings): 40 s on 4 vCPUs (AMD EPYC).", "Together these used 3.3 vCPU-hours."]}}